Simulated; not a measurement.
{"formula": "InPS4", "space_group": "P-1", "property": "orbital make-up of the electronic states", "method": {"name": "r²SCAN+rVV10, with Löwdin's projections of the states", "program": "our DFT code", "known_error": "In our tests on 61 crystals, our DFT code and VASP agreed within 0.05 eV on a centre and 1 point on a share nine times in ten, but another choice of orbitals often changes a share by 10 to 60% of itself, and typically moves a centre by 0.1 eV, or by 0.3 for an early metal's d and 0.7 for a metal's p."}, "notes": ["Our DFT code projects the states on free atoms' orbitals, made orthogonal by Löwdin's method, and our own script averages over energy, so counts and shares are approximate.", "A shell's centre is the mean energy of the middle 80% of its filled states, over all its element's atoms, and its marks are the means around their 10% and 90% points. Its count includes its share of the bonds, so a formally empty shell has one too.", "Energies are from the valence-band top, and states are counted down to −17 eV. A shell may have gaps between its marks, so its centre is a mean and needn't be a level. Weight in a distant band can pull a mark far out, and the centre too.", "The shares of the highest filled and the lowest empty state are means over any states that are degenerate with them. Those within 0.3 eV can differ, since a flatter band nearby can outweigh that state.", "The rest of the states lies in shells that aren't named, such as most elements' outer s, or in no orbital, as between the atoms.", "These states are calculated without spin–orbit coupling, which would split In 5p.", "The remaining notes are on the crystal's structure and ground state.", "The gap in r²SCAN+rVV10 is typically 20 to 30% too narrow, by our tests."], "caution": "The crystal's structure or ground state is in some doubt; see the notes after the results.", "values": {"filled_shells": {"In 5s": {"electrons_per_atom": 0.9, "centre_eV": -5.79, "lower_mark_eV": -12.0, "upper_mark_eV": -3.6}, "In 5p": {"electrons_per_atom": 1.5, "centre_eV": null, "lower_mark_eV": null, "upper_mark_eV": -1.5}, "P 3p": {"electrons_per_atom": 2.8, "centre_eV": null, "lower_mark_eV": null, "upper_mark_eV": -3.8}, "S 3p": {"electrons_per_atom": 4.5, "centre_eV": -2.35, "lower_mark_eV": -5.9, "upper_mark_eV": -0.4}}, "shares_within_0.3_eV_of_the_valence_band_top_percent": {"S 3p": 96, "P 3p": 1, "the rest": 3}, "shares_within_0.3_eV_of_the_conduction_band_bottom_percent": {"S 3p": 42, "In 5s": 39, "P 3p": 7, "In 5p": 1, "the rest": 11}, "shares_of_the_highest_filled_state_percent": {"S 3p": 97, "In 5p": 1, "the rest": 2}, "shares_of_the_lowest_empty_state_percent": {"S 3p": 42, "In 5s": 40, "P 3p": 6, "In 5p": 1, "the rest": 11}}, "structure": {"cell": {"a": 6.25, "b": 6.579, "c": 6.873, "alpha": 89.97, "beta": 99.62, "gamma": 91}, "sites": [["In", "2i", 0.2243, 0.37, 0.3624], ["P", "2i", 0.2928, 0.7152, 0.7187], ["S", "2i", 0.0856, 0.7483, 0.9129], ["S", "2i", 0.1003, 0.7445, 0.4395], ["S", "2i", 0.4278, 0.4251, 0.7338], ["S", "2i", 0.4522, 0.0875, 0.2426]], "relaxed_in": "r²SCAN+rVV10", "starting_structure": "a calculated one from the Alexandria database"}, "ground_state": {"method": "r²SCAN+rVV10", "program": "our DFT code", "energy_above_hull_meV_per_atom": 32, "magnetic_order": "none"}, "repeats": [{"of": "the analysis of the shells", "report": ["Where the record gives no value, any figure that this repeat has for it isn't a value either.", "Our own script projected VASP's r²SCAN+rVV10 states of our DFT code's structure on free atoms' orbitals, made orthogonal by Löwdin's method, so counts and shares are approximate.", "Filled states per atom, of the shells that this analysis covers, with their centre, and in brackets their mean energies around the 10% and the 90% mark: In 5s, 0.9 electrons at −5.78 eV (−11.95 to −3.60); In 5p, 1.5 electrons at −6.02 eV (−14.59 to −1.53); P 3p, 2.8 electrons at −7.48 eV (−13.03 to −3.83); S 3p, 4.5 electrons at −2.37 eV (−5.93 to −0.37).", "Energies are from the valence-band top, and states are counted down to −17 eV. A shell may have gaps between its marks, and a little weight in a distant band can pull either one far out."]}, {"of": "the analysis of the band edges", "report": ["Where the record gives no value, any figure that this repeat has for it isn't a value either.", "Our own script projected VASP's r²SCAN+rVV10 states of our DFT code's structure on free atoms' orbitals, made orthogonal by Löwdin's method, so counts and shares are approximate.", "States within 0.3 eV of the valence-band top: 96% S 3p, 1% P 3p and 3% in other orbitals. The highest filled state itself is 97% S 3p and 1% In 5p.", "States within 0.3 eV of the conduction-band bottom: 41% S 3p, 40% In 5s, 7% P 3p, 1% In 5p and 11% in other orbitals. The lowest empty state itself is 42% S 3p, 40% In 5s, 6% P 3p, 1% In 5p and 11% in other orbitals.", "The analysis covers only In 5s, In 5p, P 3p and S 3p, so any other shell counts among the other orbitals, however large its part."]}], "notes_on_the_results": {"notes": ["Part of In 5p lies far down, among the s bands, which pull its lower mark down to −14.6 eV, and can pull its centre too, which comes out at −5.99 eV, so neither is given as a value.", "Part of P 3p lies far down, among the s bands, which pull its lower mark down to −13.0 eV, and can pull its centre too, which comes out at −7.44 eV, so neither is given as a value.", "The remaining notes are on the crystal's structure and ground state.", "Another structure of this formula, a measured one (COD 2106498) in space group I-4, lies 31 meV per atom below the crystal."]}, "run_times": {"this_property": ["Our DFT code, r²SCAN+rVV10 single point with density of states (12 atoms, 4×4×4 k-mesh, 648-point k-mesh for the density of states): 20 s on 16 vCPUs (AMD EPYC)."]}}